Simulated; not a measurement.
{"formula": "NaBaYCl6", "space_group": "P-31c", "property": "phonon spectrum", "method": {"name": "harmonic phonons by finite displacements in r²SCAN+rVV10", "program": "Our DFT code for the forces and phonopy 4.13 for the interpolation, with our own scripts for the force constants and sums", "known_error": "In our tests of r²SCAN, 11 of 136 crystals with a measured structure had an imaginary mode, and in 7 crystals whose lowest mode was at 20i to 73i cm⁻¹, VASP's lay within 9 cm⁻¹ of it."}, "notes": ["The force constants are from frozen waves at 4 distinct wavevectors, on a superlattice that is at least 13 Å across.", "The LO–TO splitting is from Born charges and ε∞ found by perturbation theory in our DFT code with r²SCAN.", "The optical frequencies at Γ are without the shift of the longitudinal modes.", "The zone's boundary is listed only where a wave doubles the cell.", "The dispersion's lines are in the reciprocal axes of the conventional cell, and run from Γ up to the wave that doubles the primitive cell. A point with * is interpolated, which is least sure for the lowest branches, and can make a real mode imaginary. At ζ = 0 the longitudinal modes have their shift for that direction.", "A negative frequency is an imaginary one.", "The remaining notes are on the crystal's structure and ground state.", "The gap of a halide in r²SCAN+rVV10 is typically 25 to 35% too narrow, by our tests."], "caution": "Some of these results are doubtful; see the notes after them.", "values": {"has_imaginary_modes": true, "most_imaginary_frequency_cm-1": -12, "most_imaginary_at": "M", "highest_frequency_cm-1": 304, "optical_frequencies_at_gamma_cm-1": [17, 38, 38, 45, 52, 52, 62, 62, 64, 64, 68, 75, 75, 79, 81, 92, 92, 93, 93, 100, 100, 126, 137, 137, 141, 141, 143, 161, 161, 168, 168, 169, 177, 187, 192, 198, 198, 198, 198, 215, 215, 219, 219, 246, 246, 248, 251, 251, 271, 272, 302], "highest_longitudinal_frequency_at_gamma_cm-1": 304, "frequencies_at_zone_boundary_cm-1": {"M": [-12, 14, 21, 34, 38, 40, 41, 42, 48, 55, 55, 56, 73, 75, 75, 77, 82, 83, 83, 99, 100, 107, 115, 116, 116, 123, 132, 138, 139, 144, 147, 147, 162, 171, 185, 185, 188, 194, 199, 199, 204, 205, 218, 219, 226, 230, 249, 249, 252, 258, 262, 271, 274, 285], "L": [23, 23, 28, 28, 30, 30, 42, 42, 51, 51, 58, 58, 72, 72, 76, 76, 85, 85, 88, 88, 101, 101, 115, 115, 128, 128, 132, 132, 139, 139, 148, 148, 167, 167, 185, 185, 191, 191, 199, 199, 204, 204, 219, 219, 229, 229, 246, 246, 253, 253, 272, 272, 276, 276], "A": [27, 27, 27, 27, 34, 34, 51, 51, 54, 54, 54, 54, 74, 74, 74, 74, 82, 82, 92, 92, 92, 92, 99, 99, 138, 138, 138, 138, 139, 139, 165, 165, 165, 165, 173, 173, 192, 192, 198, 198, 198, 198, 217, 217, 217, 217, 248, 248, 248, 248, 272, 272, 303, 303]}, "dispersion_cm-1": {"(ζ, 0, 0)": {"ζ = 0": [0, 0, 0, 17, 38, 39, 45, 52, 52, 62, 62, 64, 65, 68, 75, 79, 81, 84, 92, 92, 93, 93, 100, 100, 126, 137, 137, 141, 143, 146, 161, 161, 168, 168, 169, 177, 187, 192, 198, 199, 199, 206, 215, 219, 219, 225, 246, 248, 251, 251, 271, 272, 295, 302], "ζ = 1/4*": [-7, 24, 26, 35, 38, 39, 41, 44, 47, 54, 59, 59, 67, 68, 71, 80, 81, 86, 91, 94, 97, 102, 103, 104, 132, 134, 134, 136, 142, 143, 148, 154, 165, 168, 183, 186, 187, 188, 198, 199, 202, 206, 218, 219, 222, 226, 246, 250, 252, 254, 272, 272, 283, 291], "ζ = 1/2": [-12, 14, 21, 34, 38, 40, 41, 42, 48, 55, 55, 56, 73, 75, 75, 77, 82, 83, 83, 99, 100, 107, 115, 116, 116, 123, 132, 138, 139, 144, 147, 147, 162, 171, 185, 185, 188, 194, 199, 199, 204, 205, 218, 219, 226, 230, 249, 249, 252, 258, 262, 271, 274, 285]}, "(ζ, ζ, 0)": {"ζ = 0": [0, 0, 0, 17, 38, 39, 45, 52, 52, 62, 62, 64, 65, 68, 75, 79, 81, 84, 92, 92, 93, 93, 100, 100, 126, 137, 137, 141, 143, 146, 161, 161, 168, 168, 169, 177, 187, 192, 198, 199, 199, 206, 215, 219, 219, 225, 246, 248, 251, 251, 271, 272, 295, 302], "ζ = 1/3*": [22, 22, 35, 35, 38, 38, 38, 42, 46, 46, 49, 55, 62, 74, 74, 77, 87, 87, 97, 97, 99, 102, 114, 114, 128, 128, 133, 133, 136, 139, 145, 145, 167, 168, 184, 184, 194, 194, 199, 199, 204, 204, 220, 220, 221, 230, 247, 247, 260, 260, 261, 273, 273, 278], "ζ = 1/2": [-12, 14, 21, 34, 38, 40, 41, 42, 48, 55, 55, 56, 73, 75, 75, 77, 82, 83, 83, 99, 100, 107, 115, 116, 116, 123, 132, 138, 139, 144, 147, 147, 162, 171, 185, 185, 188, 194, 199, 199, 204, 205, 218, 219, 226, 230, 249, 249, 252, 258, 262, 271, 274, 285]}, "(0, 0, ζ)": {"ζ = 0": [0, 0, 0, 38, 38, 38, 45, 52, 52, 62, 62, 64, 64, 68, 75, 75, 79, 85, 92, 92, 93, 93, 100, 100, 126, 137, 137, 141, 141, 149, 161, 161, 168, 168, 169, 177, 192, 193, 198, 198, 199, 199, 215, 215, 219, 219, 246, 246, 251, 251, 271, 272, 302, 304], "ζ = 1/4*": [14, 14, 19, 36, 36, 41, 42, 51, 51, 59, 59, 63, 69, 69, 75, 75, 80, 84, 92, 92, 93, 93, 99, 100, 130, 138, 138, 140, 140, 146, 162, 162, 167, 167, 170, 176, 192, 193, 198, 198, 198, 198, 216, 216, 219, 219, 247, 247, 250, 250, 271, 272, 302, 303], "ζ = 1/2": [27, 27, 27, 27, 34, 34, 51, 51, 54, 54, 54, 54, 74, 74, 74, 74, 82, 82, 92, 92, 92, 92, 99, 99, 138, 138, 138, 138, 139, 139, 165, 165, 165, 165, 173, 173, 192, 192, 198, 198, 198, 198, 217, 217, 217, 217, 248, 248, 248, 248, 272, 272, 303, 303]}}, "density_of_states": {"bin_width_cm-1": 20, "percent_of_modes": [2, 10, 10, 8, 9, 5, 8, 6, 4, 11, 8, 3, 7, 5, 2, 0], "percent_imaginary": 0.1}, "mean_frequency_cm-1": null, "zero_point_energy_meV_per_atom": null, "vibrational_entropy_J_per_K_mol_atoms": null, "isochoric_heat_capacity_J_per_K_mol_atoms": null}, "structure": {"cell": {"a": 6.975, "c": 13}, "sites": [["Na", "2c", "1/3", "2/3", 0.25], ["Ba", "2b", 0, 0, 0], ["Y", "2d", "2/3", "1/3", 0.25], ["Cl", "12i", 0.0125, 0.3687, 0.6336]], "relaxed_in": "r²SCAN+rVV10", "starting_structure": "a calculated one from the Alexandria database"}, "ground_state": {"method": "r²SCAN+rVV10", "program": "our DFT code", "energy_above_hull_meV_per_atom": 49, "magnetic_order": "none"}, "notes_on_the_results": {"notes": ["There are imaginary modes at 1 of the 4 wavevectors that were calculated. The lowest calculated mode is 12i cm⁻¹ at M. It has 47% of its kinetic energy on Ba and 38% on Cl, and moves the atoms mostly perpendicular to c. Ba moves furthest. So the crystal would probably distort at 0 K, unless zero-point motion prevents it. Heat can make such a structure stable, which harmonic phonons can't show.", "The sums over the modes don't count as values, since they need every mode to be real. With every imaginary mode taken as a real one of the same size, the sums over the zone give a mean frequency of 139 cm⁻¹, a zero-point energy of 25.9 meV per atom, and at 298 K an entropy of 41.0 and a heat capacity of 23.8 J/(K·mol of atoms). The lowest gap in the spectrum runs from 207 to 215 cm⁻¹."]}, "run_times": {"this_property": ["Our DFT code, r²SCAN+rVV10 single point (18 atoms, 24 k-points): 32 s on 4 vCPUs (Intel Xeon).", "Our DFT code, r²SCAN+rVV10 single point, 47 runs: from 8 s (18 atoms, 24 k-points) to 45 s (36 atoms, 12 k-points) on 16 vCPUs, summing to 18 min.", "Our DFT code, r²SCAN DFPT permittivity and Born charges with their ground state (18 atoms, 32 k-points, further k-points of its own for the field's response): 16 s on 16 vCPUs (Intel Xeon).", "phonopy, phonon spectrum and thermal properties from given force constants (18 atoms): 5 s on 4 vCPUs (AMD EPYC).", "phonopy, phonon density of states from given force constants (18 atoms): 3 s on 4 vCPUs (AMD EPYC).", "phonopy, phonon dispersion from given force constants (18 atoms): 2 s on 4 vCPUs (AMD EPYC).", "Together these used 4.8 vCPU-hours."]}}